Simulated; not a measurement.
{"formula": "Sr2MnAmO6", "space_group": "Fm-3m", "property": "band gap", "method": {"name": "HSE06, without phonons or spin–orbit coupling", "program": "our DFT code", "known_error": "We have no test on such magnets, and in our tests on four magnetic dioxides of actinides HSE06 missed the measured gap by 0.3 eV on average."}, "notes": ["Whether the gap is direct is judged in the zone of the magnetic cell, which is twice as large as the crystal's primitive cell and folds its bands.", "With americium this gap may depend on the code: in our one test, of its diiodide, VASP's was 0.4 eV narrower than our DFT code's.", "HSE06 can hold up moments and open a false gap in a compound that is really a metal, as many with one d electron or a mixed valence are.", "Spin–orbit coupling, which is left out, splits a partly filled f shell, and may change this gap markedly.", "The remaining notes are on the crystal's structure and ground state.", "Nearly all the compounds of Am from which the hull is built are copies of like elements' compounds, so a missing competing phase is likelier than usual.", "A partly filled 5f shell has several states in r²SCAN, and a calculation can end in one that is up to 0.1 eV per atom above the lowest, with another gap and another ranking of the magnetic orders. In our tests against measurement, r²SCAN bound trivalent americium too weakly, by about 0.8 eV for each Am atom, and tetravalent by 0.4. So it can make americium divalent where it really isn't.", "The ground state's moments on americium are the spins alone, without the orbital moments that spin–orbit coupling brings. In trivalent americium, the usual kind, the orbital moment cancels the spin, so americium may really have no moment.", "r²SCAN puts the filled 5f levels of americium too high and the empty ones too low, so the real gap may be much wider than r²SCAN's, as it was by 1.5 to 2 eV in our tests of three dioxides.", "r²SCAN+U can choose the wrong magnetic order, or give one to a crystal that really has none."], "caution": "The crystal's structure or ground state is in some doubt; see the notes after the results.", "structure": {"cell": {"a": 8.115}, "sites": [["Sr", "8c", 0.25, 0.25, 0.25], ["Mn", "4a", 0, 0, 0], ["Am", "4b", 0.5, 0.5, 0.5], ["O", "24e", 0.2342, 0, 0]], "relaxed_in": "r²SCAN+U (U = 1.7 eV on Mn)", "starting_structure": "a guess, made by putting other elements into another crystal's structure, with its cell estimated from like compounds, by learned potentials and a fit to DFT's volumes"}, "values": {"band_gap_eV": 2.18, "gap_type": "indirect", "least_direct_gap_eV": 2.32, "band_gap_with_spin_orbit_eV": null, "sizes_of_the_largest_moments_within_atomic_spheres_μB": {"Am": 4.45, "Mn": 2.67}}, "ground_state": {"method": "r²SCAN+U", "program": "our DFT code", "energy_above_hull_meV_per_atom": 64, "band_gap_eV": 0.53, "band_gap_with_spin_orbit_eV": 0.45, "magnetic_order": "antiferromagnetic"}, "notes_on_the_results": {"notes": ["HSE06 with spin–orbit coupling isn't set up here for magnets. The change that the coupling makes in r²SCAN+U would leave a gap of 2.10 eV, but what it does to this partly filled shell there needn't hold in HSE06.", "The remaining notes are on the crystal's structure and ground state.", "Another structure of this formula, one built by analogy with a form of Sr₂CeMnO₆, in space group P2_1/c, lies 21 meV per atom below the crystal.", "In its magnetic order, a distortion strains the crystal by up to 1.0%, which is averaged out in the structure that is given."]}, "run_times": {"this_property": ["Our DFT code, HSE06 single point with band energies, 2 runs (20 atoms, 32 k-points, bands at 2 k-points, spin-polarised): 2.2 to 2.5 min each on 16 vCPUs (Intel Xeon).", "Our DFT code, PBEsol+U single point, 2 runs (20 atoms, 8 k-points, spin-polarised): 12 to 23 s each on 4 vCPUs (Intel Xeon).", "Our DFT code, PBEsol+U search for the lowest filling of the orbitals (20 atoms, 8 k-points, spin-polarised, light settings): 87 s on 4 vCPUs (Intel Xeon).", "Together these used 83 vCPU-minutes."]}}